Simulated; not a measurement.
{"fragment": "SiICH3", "formula": "SiCH3I", "face": "Cu(111)", "about": "Part of a network of reactions for the thermal atomic layer deposition of Cu on itself. The slab was cut from the crystal at rev-vdW-DF2's lattice (a = 3.608 Å), and is 6.2 Å thick, with its lowest 50% of atoms held. In rev-vdW-DF2's tests of this slab with Cl, CO and an adatom, a finer k-mesh than the energies' moved an energy of adsorption by up to 0.02 eV (1.4%), a wider cell (where the site was the same) by 0.03 eV (2.2%), and more held layers by 0.04 eV (3.0%), where the percentages are of those energies' mean size.", "method": "Plane-wave PAW DFT. rev-vdW-DF2 made the structures and vibrations, from starts that learned potentials proposed, and r²SCAN+rVV10, optB88-vdW and RPBE are single points on those structures. optB88-vdW is close kin to rev-vdW-DF2, so their agreement shows little, and RPBE has no dispersion, so it binds large fragments too weakly. A star marks what is adsorbed. Each fragment is alone in its cell on a clean face, where a film that grows is crowded and rough. Energies are electronic, with no zero-point energy unless they say so. The slab is Cu64, with its lowest 32 atoms held, in a cell of 0.90 nm² by 25 Å, with a dipole correction. Its k-mesh is 2×2 shifted for structures and 4×4 shifted for energies, which are extrapolated from a Gaussian smearing of 0.2 eV. Each energy had a search for lower electronic states. rev-vdW-DF2's also tested for a magnet, and the other methods have spin only where it found one. Free molecules and solids were relaxed in rev-vdW-DF2 too, in cells and meshes of their own, and each method has one cutoff for them and the slab. Atoms count as bonded within 1.22 times the sum of their covalent radii plus 0.1 Å, and hollows of different stacking aren't told apart. Wavenumbers are with the slab held still, so by the reduced mass the stretch of a bond to one of its atoms is too low, by up to about half where that atom is much the lighter.", "search": "The learned potential PET-MAD relaxed 112 starts, which were made by docking it at random sites. It then tried 64 changes to the lowest. Another learned potential relaxed 144 more starts. DFT relaxed 4 of the proposed structures.", "known_errors": ["Against 9 binding energies of H, O and small molecules on Ru, Rh and Ir, derived from measurements, the mean absolute error was 0.33 eV (29% of the mean size) in rev-vdW-DF2, 0.49 (43%) in r²SCAN+rVV10, 0.33 (29%) in optB88-vdW and 0.29 (25%) in RPBE. In rev-vdW-DF2, all of them were too strong. RPBE's error is mostly that of NH₃ and two alkanes, which it binds too weakly or not at all. In rev-vdW-DF2, 7 differences between them of over 0.2 eV (0.61 on average) were 25% off, and 100% had the right sign. So rev-vdW-DF2 missed our pass mark (0.2 eV and 25%, with differences under 50% off and 85% right in sign). Trends between faces are barely tested. No measured case had a halogen, a precursor or a large ligand, or was on Mo or a compound.", "A random 75 early fragments were searched again, about three times as hard and from another seed. In rev-vdW-DF2 that found a state over 0.1 eV lower (3% of a mean formation energy) in 6 of them, by at most 0.8 eV. The larger ones among them had had about 50 to 65 starts on PET-MAD, where later ones have 112."], "first_starts_that_became_something_else_on_PET-MAD": {"SiCH3* + I*": 108}, "formation_energy_eV": {"reaction": "CH4(g) + SiH4(g) + HI(g) → SiICH3* + 3 H2(g)", "rev-vdW-DF2": 0.72, "r²SCAN+rVV10": 0.82, "optB88-vdW": 0.65, "RPBE": 1.64, "range": "0.99 eV, 103% of their mean size (0.17 eV without RPBE)", "signs": "agree"}, "in_rev-vdW-DF2": {"bonded": "I to 1 Cu", "bonds_to_the_slab_Å": {"I6–Cu(s)": [2.73]}, "own_bonds_Å": {"C1–H2": 1.11, "C1–H3": 1.1, "C1–H4": 1.11, "C1–Si5": 1.89, "Si5–I6": 2.58}, "bader_charge_e": 0.06, "bader_charges_e": {"C1": -0.79, "H2": 0.04, "H3": 0.03, "H4": 0.04, "Si5": 1.1, "I6": -0.35}, "work_function_eV": {"clean": 5.02, "with_it": 4.26}, "d_band_centre_of_the_bonded_atoms_when_clean_eV": -2.44, "largest_move_of_a_slab_atom_Å": 0.06, "wavenumbers_cm-1": "6 9 17 41 61 67 155 171 268 562 641 713 1182 1348 1362 2840 2891 2995", "structure_Å": "C1 0.00 0.00 3.26; H2 -0.68 -0.61 2.64; H3 -0.60 0.75 3.80; H4 0.66 0.53 2.54; Si5 1.00 -1.08 4.43; I6 2.18 -2.55 2.67; Cu(s) 1.56 -2.08 0.06"}, "doubts": ["Some of these results are doubtful; see the notes after them."], "notes_on_the_results": {"doubts": ["In DFT 3 of its 4 starts didn't stay whole, and the lowest of those became SiCH3* + I*, so this minimum may be a high and short-lived one, whose energy is no guide to how strongly the face binds it."]}, "run_times": ["a search for a fragment's poses with the learned potential PET-MAD (70 atoms): 602 s on 16 vCPUs (AMD EPYC).", "relaxations with a learned potential, and not DFT (70 atoms): 19 s on one shared H100.", "rev-vdW-DF2 relaxation of a slab, 5 runs (64 to 70 atoms): 33 to 384 s each on 16 vCPUs (AMD EPYC, Intel Xeon).", "rev-vdW-DF2 single point on a slab, with a search for lower electronic states, 3 runs (64 to 70 atoms): 22 to 533 s each on 16 vCPUs (AMD EPYC).", "r²SCAN+rVV10 single point on a slab, with a search for lower electronic states, 2 runs (64 to 70 atoms): 210 to 282 s each on 16 vCPUs (AMD EPYC).", "optB88-vdW single point on a slab, with a search for lower electronic states, 2 runs (64 to 70 atoms): 73 to 92 s each on 16 vCPUs (AMD EPYC, Intel Xeon).", "RPBE single point on a slab, with a search for lower electronic states, 2 runs (64 to 70 atoms): 50 to 110 s each on 16 vCPUs (AMD EPYC).", "rev-vdW-DF2 force constants of an adsorbate by finite differences in the DFT code (70 atoms): 711 s on 16 vCPUs (Intel Xeon)."]}